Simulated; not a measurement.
{"formula": "BaMg2(PO4)2", "space_group": "R-3", "property": "phonon spectrum", "method": {"name": "harmonic phonons by finite displacements in r²SCAN", "program": "The DFT code for the forces and phonopy 4.13 for the interpolation, with our own scripts for the force constants and sums", "known_error": "In our tests of r²SCAN on insulators without moments, the highest optical frequency at Γ, without any longitudinal shift, was typically 1.3% from the measured one (91 crystals) and the entropy at 298 K 1.2% (62), with nine in ten within about 6 and 4%, but one soft polar mode was 30% too low."}, "notes": ["The force constants are from frozen waves at 4 distinct wavevectors, on a superlattice that is at least 9 Å across.", "The LO–TO splitting is from Born charges and ε∞ found by perturbation theory with r²SCAN.", "On a superlattice under 10 Å across the displacements may be off by 5% or more, since it has few of the long waves on which they rest.", "The sums over the modes are given whether or not the crystal survives to each temperature, and leave out anharmonicity and thermal expansion.", "An instability between the calculated wavevectors could be missed, as could a weak one to a uniform strain.", "The Debye temperature is that of a Debye spectrum with the same mean frequency, and can lie far from the usual one, which rests on the sound waves.", "The dispersion's lines are in the reciprocal axes of the conventional cell, and run from Γ up to the wave that doubles the primitive cell. A point with * is interpolated, which is least sure for the lowest branches, and can make a real mode imaginary. At ζ = 0 the longitudinal modes have their shift for that direction. On a superlattice under 10 Å across, a low mode with * can be off by half or more, as one was in our test of HfVGe.", "Wavevectors q are in the reciprocal axes of the conventional cell.", "The remaining notes are on the crystal's structure and ground state.", "The gap in r²SCAN is typically 20 to 30% too narrow, by our tests."], "structure": {"cell": {"a": 4.85, "c": 23.14}, "sites": [["Ba", "3a", 0, 0, 0], ["Mg", "6c", 0, 0, 0.1704], ["P", "6c", 0, 0, 0.4267], ["O", "6c", 0, 0, 0.3613], ["O", "18f", 0.0117, 0.3087, 0.551]], "relaxed_in": "r²SCAN", "starting_structure": "a calculated one from the Open Quantum Materials Database"}, "values": {"has_imaginary_modes": false, "highest_frequency_cm-1": 1173, "optical_frequencies_at_gamma_cm-1": [90, 90, 100, 203, 203, 209, 209, 212, 229, 229, 278, 333, 333, 384, 399, 403, 403, 415, 439, 439, 486, 486, 521, 583, 595, 595, 606, 606, 935, 950, 963, 963, 972, 972, 1090, 1172], "frequencies_at_zone_boundary_cm-1": {"q = (0, 0, 3/2)": [63, 63, 73, 73, 79, 108, 173, 173, 212, 218, 218, 247, 247, 282, 336, 336, 384, 400, 400, 402, 433, 433, 439, 489, 489, 578, 583, 597, 597, 604, 604, 949, 950, 963, 963, 971, 971, 1172, 1173], "q = (0, 1/2, 1)": [67, 75, 103, 142, 157, 183, 198, 213, 215, 224, 245, 250, 259, 271, 280, 305, 308, 340, 394, 395, 420, 456, 478, 480, 492, 514, 582, 604, 606, 618, 622, 937, 940, 985, 991, 1000, 1073, 1106, 1116], "q = (1/2, 0, 1/2)": [68, 74, 104, 131, 140, 183, 209, 210, 217, 243, 244, 252, 263, 274, 278, 292, 305, 339, 395, 395, 418, 450, 483, 484, 492, 514, 582, 607, 612, 613, 617, 936, 941, 988, 992, 994, 1078, 1100, 1120]}, "dispersion_cm-1": {"(ζ, 0, 0)": {"ζ = 0": [0, 0, 0, 90, 100, 107, 203, 203, 209, 212, 216, 229, 229, 278, 333, 385, 399, 403, 403, 412, 415, 439, 439, 486, 490, 521, 583, 595, 606, 606, 619, 935, 950, 963, 972, 972, 1071, 1090, 1172], "ζ = 3/4*": [65, 69, 85, 102, 123, 175, 180, 189, 212, 228, 241, 246, 252, 270, 309, 317, 361, 363, 393, 405, 418, 447, 461, 491, 497, 514, 579, 599, 607, 609, 632, 937, 941, 973, 979, 992, 1035, 1129, 1146], "ζ = 3/2": [67, 75, 103, 142, 157, 183, 198, 213, 215, 224, 245, 250, 259, 271, 280, 305, 308, 340, 394, 395, 420, 456, 478, 480, 492, 514, 582, 604, 606, 618, 622, 937, 940, 985, 991, 1000, 1073, 1106, 1116]}, "(ζ, ζ, 0)": {"ζ = 0": [0, 0, 0, 90, 100, 107, 203, 203, 209, 212, 216, 229, 229, 278, 333, 385, 399, 403, 403, 412, 415, 439, 439, 486, 490, 521, 583, 595, 606, 606, 619, 935, 950, 963, 972, 972, 1071, 1090, 1172], "ζ = 1/3*": [67, 93, 94, 142, 157, 165, 176, 203, 224, 244, 248, 251, 260, 262, 300, 303, 308, 348, 351, 387, 458, 461, 465, 483, 487, 516, 585, 596, 601, 620, 623, 938, 943, 985, 986, 1044, 1046, 1099, 1113], "ζ = 1/2": [67, 75, 103, 142, 157, 183, 198, 213, 215, 224, 245, 250, 259, 271, 280, 305, 308, 340, 394, 395, 420, 456, 478, 480, 492, 514, 582, 604, 606, 618, 622, 937, 940, 985, 991, 1000, 1073, 1106, 1116]}, "(0, 0, ζ)": {"ζ = 0": [0, 0, 0, 90, 90, 144, 203, 203, 209, 209, 212, 229, 229, 278, 333, 333, 385, 402, 403, 403, 439, 439, 439, 486, 486, 578, 583, 595, 595, 606, 606, 950, 950, 963, 963, 972, 972, 1172, 1172], "ζ = 3/4*": [37, 37, 47, 86, 86, 130, 183, 183, 213, 217, 217, 239, 239, 280, 334, 334, 384, 402, 402, 402, 436, 436, 439, 488, 488, 577, 583, 596, 596, 605, 605, 949, 950, 963, 963, 971, 971, 1172, 1173], "ζ = 3/2": [63, 63, 73, 73, 79, 108, 173, 173, 212, 218, 218, 247, 247, 282, 336, 336, 384, 400, 400, 402, 433, 433, 439, 489, 489, 578, 583, 597, 597, 604, 604, 949, 950, 963, 963, 971, 971, 1172, 1173]}}, "density_of_states": {"bin_width_cm-1": 100, "percent_of_modes": [8, 11, 20, 12, 14, 7, 9, 0, 0, 12, 4, 4]}, "mean_frequency_cm-1": 477, "mean_frequency_by_element_cm-1": {"Ba": 85, "Mg": 341, "P": 647, "O": 517}, "debye_temperature_of_the_mean_frequency_K": 915, "widest_gap_cm-1": 295, "branch_groups": [{"branches": 25, "range_cm-1": [0, 499], "kinetic_energy_percent": {"O": 56, "Mg": 23, "Ba": 12}}, {"branches": 2, "range_cm-1": [510, 585], "kinetic_energy_percent": {"O": 79, "P": 18}}, {"branches": 4, "range_cm-1": [595, 640], "kinetic_energy_percent": {"O": 74, "P": 21}}, {"branches": 2, "range_cm-1": [935, 950], "kinetic_energy_percent": {"O": 96}}, {"branches": 4, "range_cm-1": [963, 1080], "kinetic_energy_percent": {"O": 59, "P": 41}}, {"branches": 2, "range_cm-1": [1090, 1173], "kinetic_energy_percent": {"O": 57, "P": 43}}], "zero_point_energy_meV_per_atom": 88.7, "vibrational_free_energy_meV_per_atom": {"50 K": 89, "100 K": 87, "200 K": 80, "298 K": 66, "600 K": -7, "1000 K": -156}, "vibrational_entropy_J_per_K_mol_atoms": {"50 K": 1.1, "100 K": 3.9, "200 K": 10.3, "298 K": 16.1, "600 K": 29.7, "1000 K": 41.3}, "isochoric_heat_capacity_J_per_K_mol_atoms": {"50 K": 2.3, "100 K": 6.2, "200 K": 12.6, "298 K": 16.5, "600 K": 21.7, "1000 K": 23.6}, "isochoric_specific_heat_at_298_K_J_per_g_K": 0.571, "mean_on_site_force_constant_N_per_m": {"Ba": 72, "Mg": 188, "P": 1016, "O": 338}, "rms_displacement_along_one_axis_at_298_K_Å": {"Ba": 0.095, "Mg": 0.076, "P": 0.064, "O": 0.082}, "rms_displacement_along_one_axis_at_0_K_Å": {"Ba": 0.04, "Mg": 0.049, "P": 0.039, "O": 0.055}, "rms_displacement_by_axis_at_298_K_Å": {"Ba": {"c": 0.104, "perpendicular to c": 0.09}, "Mg": {"c": 0.091, "perpendicular to c": 0.067}, "P": {"c": 0.072, "perpendicular to c": 0.06}, "O": {"c": 0.09, "perpendicular to c": 0.078}}}, "ground_state": {"method": "r²SCAN", "program": "dft", "energy_above_hull_meV_per_atom": 0, "magnetic_order": "none"}, "notes_on_the_results": {"notes": ["The optical frequencies at Γ are without the shift of the longitudinal modes, which takes none above the highest.", "The zone's boundary is listed only where a wave doubles the cell. The softest mode there has 93% of its kinetic energy on Ba, and moves the atoms mostly perpendicular to c. Ba moves furthest."]}, "run_times": {"this_property": ["r²SCAN single point, 15 runs (13 atoms, 128 k-points): 15 to 32 s each on 4 vCPUs (AMD EPYC), summing to 6.5 min.", "r²SCAN single point, 49 runs (26 atoms, 64 k-points): 11 to 18 s each on 16 vCPUs (AMD EPYC), summing to 12 min.", "r²SCAN DFPT permittivity and Born charges with their ground state (13 atoms, 64 k-points, further k-points of its own for the field's response): 8 s on 16 vCPUs (AMD EPYC).", "phonopy, phonon spectrum and thermal properties from given force constants (13 atoms): 6 s on 4 vCPUs (AMD EPYC).", "phonopy, phonon density of states from given force constants (13 atoms): 3 s on 4 vCPUs (AMD EPYC).", "phonopy, phonon dispersion from given force constants (13 atoms): 1 s on 4 vCPUs (AMD EPYC).", "Together these used 3.6 vCPU-hours."]}}